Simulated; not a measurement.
{"formula": "Mn2Co4GaGe", "space_group": "R-3m", "property": "magnetic moments under pressure", "method": {"name": "r²SCAN, from cells of slightly less and more volume with the shape and atoms relaxed, at 0 K", "program": "dft", "known_error": "In our tests of r²SCAN on three strongly magnetic metals, the net moment's fall with pressure was within 12% of the measured one in two of them, but three times too small in YFe₂, and in 29 crystals whose d ln m/d ln V was 1 or more, another meta-GGA found no magnetic order in half, and typically differed by a factor of two in the rest."}, "notes": ["The remaining notes are on the crystal's structure and ground state.", "r²SCAN can give a metal moments that are too large, or that the real one lacks, and can choose the wrong order."], "values": {"log_moment_slope_with_log_volume": 0.57, "hydrostatic_bulk_modulus_GPa": 202}, "structure": {"cell": {"a": 4.016, "c": 19.672}, "sites": [["Mn", "6c", 0, 0, 0.2513], ["Co", "6c", 0, 0, 0.1261], ["Co", "6c", 0, 0, 0.3762], ["Ga", "3a", 0, 0, 0], ["Ge", "3b", 0, 0, 0.5]], "relaxed_in": "r²SCAN", "starting_structure": "a calculated one from the Materials Project"}, "ground_state": {"method": "r²SCAN", "program": "dft", "energy_above_hull_meV_per_atom": 0, "magnetic_order": "ferromagnetic"}, "notes_on_the_results": {"notes": ["With 2% less and more volume (steps of 0.02 in ln V), and the shape and atoms relaxed, in the same magnetic order, the pressure changes by +4.25 and −3.84 GPa, which is a bulk modulus of 202 GPa. Each 1% of volume changes a by 0.33% and c by 0.34%.", "The integral of the spin density's size, which is 1.36 μB per atom, changes by −1.11% when squeezed and by +1.17% when stretched, so d ln m/d ln V is 0.57. The net moment changes by −0.071 and +0.077 μB per formula unit."]}, "run_times": {"this_property": ["r²SCAN relaxation in a fixed cell, 5 runs (8 atoms, 864 k-points, spin-polarised): from 12 s (1 step) to 25 s (3 steps) on 16 vCPUs (AMD EPYC), summing to 81 s."]}}